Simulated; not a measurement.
{"property": "capture of carriers at a defect's level", "host": "silicon", "formula": "Si", "space_group": "Fd-3m", "defect": "As on a site of Si next to an interstitial Cl", "symbol": "As_Si–Cl_i", "level": "(+1/0)", "method": "Every value is calculated by DFT, and not measured, in our plane-wave PAW DFT code. Each is under its method's name: the screened hybrid HSE06; DD-r²SCAN, which is r²SCAN with a share of 1/ε∞ = 0.089 of unscreened exact exchange; the middle-range hybrid HISS; or plain r²SCAN, whose gap is too narrow. The cell has 216 sites, on r²SCAN's lattice, with a shifted 2×2×2 k-mesh and smooth cutoffs centred on 390 eV (HSE06, DD-r²SCAN, HISS and r²SCAN). Each charge's start came from a search of many sites, shapes and spins in r²SCAN and HSE06, on an earlier build. HSE06 relaxed those starts. To find two states that a downhill path joins, one charge's structure is then given the other charge and relaxed. Each method relaxed both states at those spins, and followed each along the line through the minima, with closed shells kept unpolarised. Lower electronic states were searched for at both minima's structures, and not at the other points. The points take a looser SCF tolerance than the default, which moved a test's energy by under 0.2 meV. Where the carrier leaves its orbital on the defect, the difference of the two curves is extended as a straight line. Levels have Kumagai and Oba's correction (Phys. Rev. B 89, 195205), and count from that method's own band edges. Cross-sections follow Alkauskas, Yan and Van de Walle (Phys. Rev. B 90, 075202), on each method's anharmonic curves. All take HSE06's electron–phonon coupling with the bands within 26 meV of the edge, uncorrected for the cell's charge, and a point charge's Sommerfeld factor at HSE06's harmonic mean mass. That analysis is by our own code. There is no spin–orbit coupling, dispersion term, vibrational entropy or narrowing of the gap by vibrations.", "lab_check": {"result": "This kind missed most of the marks that were set before it was compared with measurements. Only its levels passed. The figures are HSE06's, mostly for Si, Ge and GaN, and no gate oxide or silicon nitride was checked.", "levels": "Passed in HSE06 and DD-r²SCAN, and missed in the other two. 55 of 57 were found, and missed by 0.13 eV on average (10% of the gap), and by up to 0.67. DD-r²SCAN's missed by 0.13, HISS's by 0.18 and r²SCAN's by 0.28. Differences within a host missed by 0.14 eV, which is 90% of their mean size, though those over 0.2 eV had the right sign in 93% of pairs. The only three in oxides (Ga₂O₃ and ZnO) were all about 0.4 eV too shallow (34 to 71% of their depth). HSE06's gaps of GaN and AlN are 8% too narrow, and the other hybrids' 5 to 16% too wide. Oxides' gaps may be further off.", "relaxation_energies": "Missed. 20 were too large by 0.17 eV on average (53% of the measured mean), as an offset and not a factor, and the other hybrids' were larger still. In GaN about 0.07 eV of that comes from how the measured ones are defined. Changes within a host were good to 28%, and those over 0.1 eV had the right sign in 96% of pairs. Ten phonon energies were 37% too low, largely as they leave out the ions beyond the cell.", "light": "Missed. All 16 energies were too low, by 0.45 eV on average (17%; DD-r²SCAN's missed by 12% and HISS's by 11%) and by up to 1.3 in ZnO, though changes over 0.2 eV within a host all had the right sign. Ten widths in GaN were within 11% on average, but their order was unreliable.", "cross_sections": "Missed badly. 30 of 44 got a value. The 16 that release under three times their relaxation energy were off by a median factor of 10, and by up to 10⁵. The other 14 were off by a median factor of about 6,000, and by up to 10¹⁰ or more, nearly all too low, as were all 7 at attractive centres.", "barriers": "Missed. The cross-sections' own had a value for only 11, which missed by 0.02 eV on average, or as much as their size. Of the 16 classical barriers on the curves, 8 were under 0.1 eV, and the rest were 0.12 to 2.3 eV. So a high barrier or a small cross-section here doesn't show that the real capture is slow."}, "known_error": "A random sample, of 69 levels of 25 defects, was repeated in HSE06 in a cell about twice as large, at one k-point. In gaps over 2 eV the levels moved by 0.3% of the gap on average, the relaxation energies by 1.5% of their mean and the barriers by 5% of theirs. In narrower gaps those were 1.3%, 7% and 27%, the last mostly in a few cases. Cross-sections typically moved under twofold, but at worst by over 10⁵ (in Ge). By the later, fuller set of those repeats, about one in nine distances between the minima, and one in seven Huang–Rhys factors, moved by 10% or more. Searching 26 crossings in all coordinates changed their barriers by about 20% of their mean, and lowered 5 by over 0.1 eV. In a small cell, VASP's HSE06 repeated 172 sums of the two relaxation energies to 0.3% of their mean in the wider gaps, and to 0.5% in the narrower. In one more it ended in another electronic state, and was 55% higher. A barrier that rests on an extended curve is rough. Searching 61 defects again, with three times the random moves, found a lower state at 7 of their 183 stable charges (4%).", "definitions": "Q is the mass-weighted distance along the straight line from the higher charge's minimum (x = 0) to the lower's (x = 1). A charge's relaxation energy is its energy at the other's structure above its own minimum. Its phonon energy is from the cell's curvature along Q about that minimum, and its Huang–Rhys factor counts the phonons in its relaxation. A barrier on the curves is the least classical energy at which the two states meet, with the carrier at its band's edge. Tunnelling or a crossing off the line can make a real activation energy far lower, and a repulsive centre's field adds to it. Marcus's is (released − λ)²/4λ, for the mean relaxation energy λ, where the two are within twofold. A capture is inverted if it releases more than the final charge's relaxation energy. Light's energies are vertical ones, between the level and that band's edge. They're given where they lie in the gap and both charges keep the carrier on the defect, and don't show that it glows. A width is at half height, for a Gaussian. It takes one vibration along the line for all those in the cell, and so is narrower than they would give wherever soft and stiff ones both take part. A cross-section is for direct capture by many phonons alone, into one final structure, and is the coefficient over √(3kT/m), with the density-of-states mass. It leaves out capture through excited or hydrogen-like states, other vibrations, Auger capture and light, so a real one can be far larger. The carrier is taken to be in its band, though many oxides trap holes by themselves. A host's atom between the sites, with an empty site beside it, has sometimes just swung aside by about 1 Å, with its bonds whole. A small v is a vacancy.", "notes_with_values_in_HSE06_unless_they_name_another_method": ["Some of these results are doubtful; see the notes after them."], "band_gap_eV": {"HSE06": 1.14, "DD-r²SCAN": 1.15, "HISS": 1.42, "r²SCAN": 0.77}, "level_above_valence_band_eV": {"HSE06": 0.79, "DD-r²SCAN": 0.8, "HISS": 1.08, "r²SCAN": 0.56}, "distance_between_the_minima_u½Å": {"HSE06": 7.4, "DD-r²SCAN": 7.41, "HISS": 7.04, "r²SCAN": 7.73}, "longest_move_of_an_atom_Å": {"HSE06": 1.07, "DD-r²SCAN": 1.06, "HISS": 1.01, "r²SCAN": 1.12}, "states": [{"charge": 1, "net_spin_μB": 1, "structure_in_HSE06": "One Si lies between the sites, with 1 Cl at 2.29 Å, 2 Si at 2.31 to 2.37 Å and 1 As at 2.42 Å. One Cl lies between the sites, with 2 Si at 2.12 to 2.29 Å. One As lies on a 4-fold site of Si, with 4 Si at 2.37 to 2.43 Å. A 4-fold site of Si is empty, 1.08 Å from the Si, 1.31 Å from the Cl and 2.55 Å from the As.", "relaxation_energy_eV": {"HSE06": 0.29, "DD-r²SCAN": 0.31, "HISS": 0.33, "r²SCAN": 0.28}, "phonon_energy_meV": {"HSE06": 17, "DD-r²SCAN": 17, "HISS": 17, "r²SCAN": 17}, "Huang_Rhys_factor": {"HSE06": 17.0, "DD-r²SCAN": 18.0, "HISS": 20.0, "r²SCAN": 16.0}}, {"charge": 0, "net_spin_μB": 0, "structure_in_HSE06": "One Si lies between the sites, with 5 Si at 2.36 to 2.93 Å, 1 As at 2.44 Å and 1 Cl at 2.65 Å. One Cl lies between the sites, with 2 Si at 2.07 to 2.65 Å. One As lies on a 4-fold site of Si, with 4 Si at 2.40 to 2.44 Å. A 4-fold site of Si is empty, 1.55 Å from the Si, 1.18 Å from the Cl and 2.46 Å from the As.", "relaxation_energy_eV": {"HSE06": 0.22, "DD-r²SCAN": 0.2, "HISS": 0.24, "r²SCAN": 0.14}, "phonon_energy_meV": {"HSE06": 16, "DD-r²SCAN": 16, "HISS": 16, "r²SCAN": 16}, "Huang_Rhys_factor": {"HSE06": 14.0, "DD-r²SCAN": 12.0, "HISS": 15.0, "r²SCAN": 8.6}}], "electron_capture": {"reaction": "As_Si–Cl_i(+1) + e⁻ → As_Si–Cl_i(0)", "centre": "attractive", "energy_released_eV": {"HSE06": 0.36, "DD-r²SCAN": 0.35, "HISS": 0.34, "r²SCAN": 0.21}, "barrier_rests_on_an_extended_curve_in": "HSE06, DD-r²SCAN, HISS and r²SCAN", "barrier_on_the_curves_eV": {"HSE06": "0.3 to 0.6, by where the extension begins", "DD-r²SCAN": "0.5 to 0.9, by where the extension begins", "HISS": "0.2 to 0.3, by where the extension begins", "r²SCAN": "0.3 to 0.5, by where the extension begins"}, "Marcus's_barrier_eV": {"HSE06": 0.01, "DD-r²SCAN": 0.01, "HISS": 0.0}, "emitted_light_eV": {"HSE06": 0.14, "DD-r²SCAN": 0.15, "HISS": 0.1, "r²SCAN": 0.07}, "its_width_at_0_K_eV": {"HSE06": 0.03, "DD-r²SCAN": 0.03, "HISS": 0.03, "r²SCAN": 0.02}, "absorbed_light_that_frees_the_carrier_eV": {"HSE06": 0.64, "DD-r²SCAN": 0.65, "HISS": 0.68, "r²SCAN": 0.49}, "no_cross_section": "The curves give none."}, "hole_capture": {"reaction": "As_Si–Cl_i(0) + h⁺ → As_Si–Cl_i(+1)", "centre": "neutral", "energy_released_eV": {"HSE06": 0.79, "DD-r²SCAN": 0.8, "HISS": 1.08, "r²SCAN": 0.56}, "barrier_on_the_curves_eV": {"HSE06": "not found, as the level stops moving", "DD-r²SCAN": "not found, as the level stops moving", "HISS": "not found, as the level stops moving", "r²SCAN": "not found, as the level stops moving"}, "Marcus's_barrier_eV": {"HSE06": 0.28, "DD-r²SCAN": 0.3, "HISS": 0.55}, "emitted_light_eV": {"HSE06": 0.5, "DD-r²SCAN": 0.5, "HISS": 0.74, "r²SCAN": 0.28}, "its_width_at_0_K_eV": {"HSE06": 0.06, "DD-r²SCAN": 0.06, "HISS": 0.07, "r²SCAN": 0.05}, "absorbed_light_that_frees_the_carrier_eV": {"HSE06": 1.01, "DD-r²SCAN": 1.0, "HISS": 1.32, "r²SCAN": 0.7}, "no_cross_section": "The curves give none."}, "agreement_between_methods": {"the_level_lies": {"in the gap's upper half": "HSE06, DD-r²SCAN, HISS and r²SCAN"}, "the_electron's_capture_is": {"inverted": "HSE06, DD-r²SCAN, HISS and r²SCAN"}, "the_hole's_capture_is": {"inverted": "HSE06, DD-r²SCAN, HISS and r²SCAN"}, "range_of_λ_among_the_hybrids_as_percent_of_its_mean": 13}, "atoms_in_HSE06": {"orbital_that_takes_the_carrier": "By Löwdin's projections at x = 0.44 and one k-point, which can make like atoms differ, it has 32% on Si1 (mostly p) and 6% on As1 (mostly s), and 11% on the half of the atoms that is furthest from the defect.", "bonds_and_near_distances_that_change_most_Å_from_+1_to_0": ["Si1–Cl1 2.291 → 2.653", "Si1–Si3 2.312 → 2.372", "Si2–Cl1 2.123 → 2.068", "Si9–Si5 2.333 → 2.370", "Si8–Si2 2.355 → 2.319", "Si10–Si8 2.299 → 2.333"], "columns": "atom | place at x = 0, in Å from the defect's middle | move to x = 1, in Å | moments at x = 0 and 1, in μB", "nearest_atoms": ["As1 | 1.01 0.99 1.27 | 0.03 -0.06 -0.11 | 0.07 0.00", "Si1 | -1.04 0.08 0.34 | -0.23 0.30 0.28 | 0.24 0.00", "Cl1 | 0.39 -0.56 -1.34 | -0.56 -0.85 0.33 | 0.02 0.00", "Si2 | 1.41 -2.29 -2.04 | -0.02 0.01 -0.01 | 0.02 0.00", "Si3 | -1.83 -1.92 1.18 | -0.07 0.11 0.07 | 0.05 0.00", "Si4 | -1.96 1.06 -1.61 | 0.09 -0.06 0.03 | 0.07 0.00", "Si5 | -0.43 2.34 2.59 | -0.01 -0.08 -0.09 | 0.03 0.00", "Si6 | 2.40 -0.53 2.51 | 0.02 0.00 -0.03 | 0.03 0.00", "Si7 | 2.39 2.23 -0.30 | 0.03 0.02 0.01 | 0.03 0.00", "Si8 | 2.56 -0.59 -3.19 | -0.09 0.07 0.10 | 0.00 0.00", "Si9 | 1.01 3.64 3.88 | -0.02 -0.05 -0.05 | 0.01 0.00", "Si10 | 3.88 -1.93 -4.51 | -0.08 0.03 0.08 | 0.00 0.00"]}, "curves_in_HSE06": {"columns": "x | Q in u½Å | the cell's energy in eV above its own minimum, of As_Si–Cl_i(+1) | of As_Si–Cl_i(0). Brackets mark a point that the curve leaves out, as one charge's electrons are changing their state there or before it, and a dash one that wasn't obtained.", "points": ["-1.01 | -7.47 | 2.466 | (2.788)", "-0.73 | -5.40 | 1.375 | (1.712)", "-0.49 | -3.64 | 0.616 | (0.927)", "-0.28 | -2.07 | 0.186 | (0.468)", "0.00 | 0.00 | 0.000 | 0.220", "0.11 | 0.82 | 0.020 | 0.205", "0.22 | 1.64 | 0.067 | 0.209", "0.33 | 2.47 | 0.123 | 0.214", "0.44 | 3.29 | 0.171 | 0.204", "0.56 | 4.11 | 0.203 | 0.172", "0.67 | 4.93 | 0.219 | 0.122", "0.78 | 5.76 | 0.228 | 0.066", "0.89 | 6.58 | 0.246 | 0.019", "1.00 | 7.40 | 0.286 | 0.000", "1.28 | 9.47 | 0.570 | 0.167", "1.52 | 11.24 | 1.086 | 0.627", "1.76 | 12.99 | 1.896 | 1.412", "2.00 | 14.82 | (3.119) | 2.623"]}, "host_crystal": {"primitive_cell_Å": ["0.0000 2.7221 -2.7221", "-2.7221 -2.7221 0.0000", "0.0000 2.7221 2.7221"], "supercell_matrix": [[-3, -6, -3], [-3, 0, 3], [-3, 0, -3]], "nearest_image_Å": 16.3, "means_over_directions_in_HSE06": {"optical_permittivity": 11.22, "static_permittivity": 11.2}, "masses_of_one_band_and_valley_in_HSE06": {"electron": {"density_of_states": 0.32, "harmonic_mean": 0.26}, "hole": {"density_of_states": 0.57, "harmonic_mean": 0.22}}}, "notes_on_the_results": {"notes_with_values_in_HSE06_unless_they_name_another_method": ["As_Si–Cl_i(+1) is never the lowest charge (a negative U), by at least 0.14 eV: +2 and 0 are equal at 0.46 eV from the valence band's edge.", "This As_Si–Cl_i(0) lies 0.46 eV above the lowest that was found at that charge, and so is metastable. The level between the two charges' lowest states is at 0.32 eV from the valence band's edge.", "In HSE06, DD-r²SCAN, HISS and r²SCAN the level stops moving along the line before it reaches the valence band. An excited state, which an extended curve may follow, or other motions could still take it there, so this doesn't show that holes are captured slowly.", "In HSE06, DD-r²SCAN, HISS and r²SCAN an atom moves by over 0.6 Å, so one straight vibration describes the change only roughly."]}, "run_times": ["HSE06 relaxation and search for lower electronic states in our DFT code, 4 runs (217 atoms): 45 to 57 s each on one H100.", "HSE06 in our DFT code: both charges' relaxations, the points of both curves, and the searches for lower electronic states (217 atoms): 502 s on one H100.", "HSE06 relaxation of the perfect supercell, and band edges in the primitive cell, in our DFT code (216 atoms): 16 s on one H200.", "HSE06 electron–phonon couplings with the band edges in our DFT code (217 atoms): 373 s on one H100.", "DD-r²SCAN in our DFT code: both charges' relaxations, the points of both curves, and the searches for lower electronic states (217 atoms): 709 s on one H100.", "DD-r²SCAN relaxation of the perfect supercell, and band edges in the primitive cell, in our DFT code (216 atoms): 20 s on one H200.", "HISS in our DFT code: both charges' relaxations, the points of both curves, and the searches for lower electronic states (217 atoms): 640 s on one H100.", "HISS relaxation of the perfect supercell, and band edges in the primitive cell, in our DFT code (216 atoms): 29 s on one H200.", "r²SCAN in our DFT code: both charges' relaxations, the points of both curves, and the searches for lower electronic states (217 atoms): 4,461 s on 32 vCPUs (AMD EPYC 9755).", "r²SCAN relaxation of the perfect supercell, and band edges in the primitive cell, in our DFT code (216 atoms): 44 s on 32 vCPUs (AMD EPYC)."]}